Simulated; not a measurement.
{"material": "amorphous SiO₂/largely crystalline HfO₂ with an oxide layer of 50% Pr and 50% W", "family": "dipole layers between amorphous silica and largely crystalline hafnia", "design": {"dopant": "Pr", "codopant": "W", "share": 50}, "added_cations_1e14_per_cm2": {"Pr": 3.63, "W": 3.63}, "method": "Learned potentials made this structure. NEP89 quenched the two films, and PET-MAD relaxed them, and then, with every mass set to 25 u, melted the middle of the stack at 5000 K, held it at 3200 K for 4.5 ps, cooled it to 1400 K in 9 ps and then to 100 K, and relaxed it. r²SCAN in our DFT code at 500 eV (PAW, Γ point, dipole correction) then relaxed it for up to 12 steps, towards 0.12 eV/Å. Atoms tagged 0 stayed where the potentials put them, and those tagged 2 moved as one body. The undoped stacks' and crystalline oxides' values were calculated beforehand in our DFT code, with the same PAW files. A threshold shift is the vacuum step of a blank, which is the same stack with a layer of HfO₂, less this stack's. The learned potential is poor for open 4f shells, so it melted La in place of Pr, and only the DFT relaxation tells the two apart. There Pr is trivalent, with its 4f electrons held in the core, so their levels are left out of the gap.", "check_against_measurements": "This method missed its check: for six elements, differences between mean shifts were 0.32 V off, where 0.25 was allowed and predicting no change gives 0.44. That supports a large change's direction, and not its size. The other quantities are unchecked. No measured shift was compared for Pr. No measured shift was compared for W.", "limits": "There is no silicon channel, gate metal or fixed charge, and the layer was put at the interface by hand. The potentials have no explicit long-range electrostatics. PET-MAD's energies favour large dipoles more than r²SCAN's do, so it probably exaggerates differences between layers. The slab's free faces can set its gap. The melt's height is fixed by an assumed volume for each oxide, which the added thickness mostly repeats.", "note": "This is one small glass. Its step scatters from glass to glass by 0.6 to 1.2 V, depending on the layer, so only the mean of many is a prediction. A state's shares are as our DFT code divides it among the atoms, and another division would give other shares.", "caution": "Some of these results are doubtful; see the notes after them.", "zero_of_the_shifts": "The blank only adds HfO₂ to HfO₂, which should shift nothing, yet its vacuum step lies 0.26 ± 0.05 V from that of the stack with no layer, for an unknown cause. So the zero of these shifts is unsure by about that much, and those from the blank were mostly more negative than the measured ones.", "threshold_shift_of_all_cells_V": {"mean": -0.408, "standard_error": 0.081, "cells": 127, "mean_from_the_stack_with_no_layer": -0.145}, "r2SCAN": {"vacuum_step_hafnia_less_silica_eV": -0.406, "slab_gap_eV": 2.522, "highest_filled_state_shares": {"O": 0.95, "Si": 0.0, "Hf": 0.05, "W": 0.0, "Pr": 0.0}, "lowest_empty_state_shares": {"O": 0.39, "Si": 0.01, "Hf": 0.03, "W": 0.56, "Pr": 0.01}, "threshold_shift_V": -1.49, "largest_force_left_eV_per_angstrom": 0.093, "dopants": {"Pr": {"effective_coordination_number": 5.05, "oxygen_bond_angstrom": 2.371, "share_of_its_oxygens_on_Si": 0.37, "share_of_its_oxygens_on_Hf": 0.37}, "W": {"effective_coordination_number": 4.72, "oxygen_bond_angstrom": 1.856, "share_of_its_oxygens_on_Si": 0.16, "share_of_its_oxygens_on_Hf": 0.47}}, "Si_O_Si_bridges": 44, "oxygens_on_one_Si": 8, "O_O_bonds": 0}, "structure_from_the_learned_potentials": {"cell_angstrom": [10.5, 10.5, 30.0], "elements": "O O O O Si Si O Si Si Si Si O O Si O O O O Si O O O Si O O O Si Si O Si Si Si Si O O O O Si O O O Si O Si O O O O Si O O O O O O Si Si O Si O O O O O Si O O O O Si O O Hf O O O O O O O O O O O O O O Hf O Hf O Hf O O Hf O O O O O Hf Hf O Hf O O O O O Hf O Hf Hf Hf O Hf O Hf O Hf O O O O O O Hf Hf Hf O Hf O O O Hf Hf Hf O O O O Hf Hf O O O W O O O Pr Pr O O Pr O O O O O O Pr W O W W O O O O", "tags": "11100110101111110100100100100100010101110111101110000011010011101010010111211112112221122211221212112121222222211222121212121112221211212112111211111111111111111111111111", "positions_angstrom": [[1.547, 4.094, 10.927], [9.98, 7.713, 12.348], [1.972, 8.27, 12.117], [1.158, 9.436, 7.181], [10.282, 9.322, 7.988], [7.242, 7.089, 11.604], [2.335, 2.233, 12.525], [3.871, 9.848, 6.496], [1.109, 2.687, 11.56], [7.702, 5.45, 6.447], [3.931, 0.152, 9.392], [3.654, 7.126, 10.346], [0.658, 6.456, 10.308], [0.588, 8.844, 12.682], [6.965, 8.674, 11.456], [10.189, 2.763, 12.391], [6.388, 6.367, 6.248], [0.775, 1.702, 10.304], [8.786, 3.986, 8.84], [4.925, 8.612, 6.326], [10.302, 4.483, 8.927], [4.45, 1.598, 8.817], [5.206, 7.167, 7.008], [0.465, 10.276, 11.948], [5.641, 7.363, 8.574], [8.546, 9.056, 5.408], [3.371, 7.531, 11.908], [4.771, 2.083, 7.304], [7.656, 3.997, 5.712], [1.097, 5.015, 9.68], [1.164, 9.407, 5.57], [3.706, 4.853, 7.904], [9.131, 0.048, 5.81], [4.757, 4.956, 9.138], [3.899, 6.18, 6.968], [8.372, 3.555, 10.348], [9.299, 10.493, 7.44], [8.883, 3.705, 11.922], [6.002, 0.157, 12.846], [7.343, 6.478, 13.066], [9.624, 7.906, 7.527], [1.015, 0.11, 10.461], [4.513, 8.581, 12.363], [5.548, 0.606, 14.329], [5.159, 10.146, 10.315], [0.422, 7.996, 5.161], [2.624, 0.006, 10.335], [5.976, 6.201, 11.009], [5.005, 6.44, 9.748], [3.931, 3.467, 7.072], [6.352, 2.299, 7.172], [4.395, 0.877, 6.26], [0.125, 0.099, 5.104], [2.744, 9.601, 5.311], [6.598, 10.019, 17.423], [3.066, 2.535, 13.98], [9.46, 7.758, 5.891], [8.456, 6.798, 10.541], [7.792, 2.586, 6.518], [8.871, 6.288, 5.671], [7.651, 3.486, 12.882], [3.232, 4.106, 14.246], [4.819, 9.948, 15.198], [8.246, 1.367, 5.528], [5.643, 9.544, 11.736], [8.867, 2.793, 7.729], [2.033, 1.89, 15.049], [2.251, 5.004, 8.602], [7.91, 5.144, 8.052], [9.862, 6.517, 11.278], [3.472, 9.816, 8.083], [0.149, 9.613, 9.525], [1.559, 2.516, 18.774], [3.074, 5.998, 21.308], [1.493, 9.477, 24.893], [8.161, 4.258, 19.117], [8.462, 9.275, 21.192], [4.35, 1.198, 17.124], [2.784, 4.206, 19.141], [6.736, 5.979, 24.896], [0.231, 5.896, 19.973], [5.349, 2.77, 20.129], [1.808, 7.727, 23.076], [9.551, 9.482, 24.844], [9.548, 5.986, 24.851], [6.107, 8.022, 20.043], [0.494, 7.113, 17.213], [5.588, 0.73, 24.465], [4.338, 4.237, 22.883], [8.18, 5.983, 23.374], [4.48, 9.757, 19.022], [4.157, 7.576, 20.638], [4.338, 0.73, 22.878], [7.064, 4.232, 23.08], [7.143, 6.256, 19.653], [7.063, 0.731, 23.08], [0.625, 9.0, 20.083], [4.294, 5.989, 24.841], [6.863, 2.41, 17.598], [8.533, 7.743, 19.116], [5.592, 4.231, 24.468], [4.357, 0.871, 20.76], [7.062, 7.731, 23.083], [3.99, 4.226, 20.724], [1.811, 0.73, 23.076], [9.59, 0.731, 22.89], [9.55, 2.481, 24.845], [6.737, 9.481, 24.896], [1.809, 4.233, 23.071], [2.926, 9.479, 23.36], [4.295, 9.482, 24.833], [2.191, 9.668, 19.113], [9.842, 7.743, 20.735], [0.346, 0.729, 24.471], [9.589, 4.233, 22.891], [5.588, 7.73, 24.469], [2.798, 7.492, 19.139], [0.346, 4.23, 24.472], [0.856, 3.952, 17.494], [0.343, 7.728, 24.474], [8.39, 6.001, 21.229], [1.492, 5.976, 24.894], [6.829, 5.896, 17.686], [1.493, 2.483, 24.887], [7.305, 7.735, 15.568], [5.041, 7.81, 17.113], [7.19, 2.229, 19.645], [2.929, 5.981, 23.363], [8.178, 9.481, 23.372], [4.295, 2.482, 24.832], [9.612, 4.236, 20.749], [6.737, 2.481, 24.892], [6.359, 0.484, 20.372], [2.819, 5.728, 16.488], [8.18, 2.481, 23.371], [7.758, 4.13, 16.956], [2.927, 2.482, 23.358], [3.174, 2.478, 21.359], [3.295, 9.46, 21.148], [9.591, 7.728, 22.89], [8.391, 0.712, 18.649], [1.61, 5.944, 18.3], [7.442, 9.486, 19.526], [4.338, 7.729, 22.88], [8.265, 2.726, 21.223], [2.854, 1.057, 19.466], [2.751, 6.23, 14.747], [8.994, 2.369, 16.296], [3.399, 6.194, 12.806], [0.986, 5.818, 14.403], [5.768, 4.718, 13.3], [1.277, 10.361, 15.833], [2.568, 7.934, 14.888], [9.194, 10.155, 16.263], [0.362, 3.705, 15.294], [0.997, 0.659, 17.965], [0.286, 9.076, 14.226], [9.666, 5.134, 12.079], [4.579, 1.906, 14.044], [2.861, 9.382, 17.139], [5.361, 5.673, 20.264], [9.67, 7.269, 15.404], [7.997, 0.857, 16.738], [0.35, 2.86, 20.201], [6.015, 6.715, 16.132], [4.656, 10.014, 17.176], [4.823, 6.482, 14.771], [9.146, 5.062, 15.921], [6.879, 1.001, 15.207], [6.392, 4.761, 15.613]]}, "structure_after_r2SCAN": {"cell_angstrom": [10.5, 10.5, 30.0], "elements": "O O O O Si Si O Si Si Si Si O O Si O O O O Si O O O Si O O O Si Si O Si Si Si Si O O O O Si O O O Si O Si O O O O Si O O O O O O Si Si O Si O O O O O Si O O O O Si O O Hf O O O O O O O O O O O O O O Hf O Hf O Hf O O Hf O O O O O Hf Hf O Hf O O O O O Hf O Hf Hf Hf O Hf O Hf O Hf O O O O O O Hf Hf Hf O Hf O O O Hf Hf Hf O O O O Hf Hf O O O W O O O Pr Pr O O Pr O O O O O O Pr W O W W O O O O", "tags": "11100110101111110100100100100100010101110111101110000011010011101010010111211112112221122211221212112121222222211222121212121112221211212112111211111111111111111111111111", "positions_angstrom": [[1.534, 4.163, 10.933], [9.979, 7.774, 12.337], [1.967, 8.273, 12.114], [1.158, 9.436, 7.181], [10.282, 9.322, 7.988], [7.234, 7.141, 11.62], [2.381, 2.361, 12.544], [3.871, 9.848, 6.496], [1.122, 2.757, 11.59], [7.702, 5.45, 6.447], [3.928, 0.159, 9.394], [3.67, 7.146, 10.38], [0.624, 6.504, 10.263], [0.6, 8.876, 12.7], [6.945, 8.723, 11.483], [10.206, 2.839, 12.429], [6.388, 6.367, 6.248], [0.784, 1.754, 10.348], [8.786, 3.986, 8.84], [4.925, 8.612, 6.326], [10.303, 4.491, 8.902], [4.45, 1.598, 8.817], [5.206, 7.167, 7.008], [0.488, 10.308, 11.963], [5.641, 7.363, 8.574], [8.546, 9.056, 5.408], [3.392, 7.58, 11.937], [4.771, 2.083, 7.304], [7.656, 3.997, 5.712], [1.079, 5.055, 9.666], [1.164, 9.407, 5.57], [3.706, 4.853, 7.904], [9.131, 0.048, 5.81], [4.753, 4.974, 9.141], [3.899, 6.18, 6.968], [8.397, 3.565, 10.355], [9.299, 10.493, 7.44], [8.884, 3.758, 11.936], [6.003, 0.256, 12.854], [7.338, 6.549, 13.084], [9.624, 7.906, 7.527], [1.007, 0.155, 10.471], [4.496, 8.67, 12.39], [5.625, 0.764, 14.344], [5.151, 10.179, 10.331], [0.422, 7.996, 5.161], [2.613, 0.041, 10.323], [5.984, 6.224, 11.024], [5.01, 6.454, 9.764], [3.931, 3.467, 7.072], [6.352, 2.299, 7.172], [4.395, 0.877, 6.26], [0.125, 0.099, 5.104], [2.744, 9.601, 5.311], [6.702, 10.226, 17.436], [3.092, 2.643, 14.02], [9.46, 7.758, 5.891], [8.437, 6.866, 10.543], [7.792, 2.586, 6.518], [8.871, 6.288, 5.671], [7.636, 3.565, 12.878], [3.188, 4.208, 14.367], [4.882, 10.137, 15.238], [8.246, 1.367, 5.528], [5.641, 9.617, 11.767], [8.867, 2.793, 7.729], [2.038, 1.942, 15.038], [2.251, 5.004, 8.602], [7.91, 5.144, 8.052], [9.849, 6.58, 11.265], [3.472, 9.816, 8.083], [0.144, 9.662, 9.521], [1.705, 2.705, 18.757], [3.218, 6.198, 21.362], [1.664, 9.687, 24.949], [8.287, 4.459, 19.15], [8.592, 9.475, 21.236], [4.42, 1.413, 17.153], [2.911, 4.408, 19.195], [6.906, 6.189, 24.952], [0.368, 6.103, 20.018], [5.488, 2.973, 20.147], [1.978, 7.937, 23.132], [9.721, 9.692, 24.899], [9.718, 6.196, 24.906], [6.235, 8.224, 20.074], [0.651, 7.369, 17.323], [5.759, 0.939, 24.52], [4.508, 4.446, 22.939], [8.35, 6.192, 23.43], [4.608, 10.006, 19.059], [4.301, 7.778, 20.703], [4.508, 0.939, 22.934], [7.234, 4.441, 23.136], [7.273, 6.457, 19.693], [7.233, 0.94, 23.136], [0.759, 9.2, 20.152], [4.464, 6.199, 24.897], [6.978, 2.579, 17.631], [8.66, 7.945, 19.158], [5.762, 4.441, 24.524], [4.495, 1.081, 20.813], [7.232, 7.941, 23.138], [4.131, 4.43, 20.771], [1.982, 0.939, 23.132], [9.761, 0.941, 22.946], [9.72, 2.69, 24.901], [6.907, 9.691, 24.952], [1.979, 4.443, 23.126], [3.096, 9.688, 23.416], [4.465, 9.692, 24.889], [2.306, 9.883, 19.163], [9.97, 7.946, 20.783], [0.516, 0.939, 24.527], [9.76, 4.443, 22.947], [5.758, 7.94, 24.524], [2.941, 7.702, 19.206], [0.516, 4.44, 24.527], [1.052, 4.154, 17.457], [0.514, 7.938, 24.53], [8.528, 6.206, 21.272], [1.663, 6.186, 24.95], [6.94, 6.093, 17.726], [1.663, 2.693, 24.943], [7.397, 7.875, 15.585], [5.16, 8.018, 17.16], [7.324, 2.425, 19.69], [3.099, 6.19, 23.418], [8.348, 9.691, 23.428], [4.466, 2.691, 24.888], [9.739, 4.435, 20.793], [6.907, 2.69, 24.948], [6.499, 0.689, 20.424], [2.998, 5.978, 16.569], [8.351, 2.69, 23.426], [7.847, 4.316, 17.005], [3.098, 2.692, 23.414], [3.339, 2.692, 21.419], [3.451, 9.665, 21.203], [9.761, 7.938, 22.946], [8.519, 0.89, 18.657], [1.756, 6.165, 18.384], [7.57, 9.685, 19.579], [4.508, 7.939, 22.936], [8.404, 2.932, 21.266], [2.945, 1.261, 19.561], [2.846, 6.426, 14.83], [9.094, 2.549, 16.303], [3.463, 6.273, 12.88], [1.065, 6.025, 14.55], [5.795, 4.836, 13.4], [1.365, 10.424, 15.866], [2.661, 8.137, 14.913], [9.307, 10.325, 16.281], [0.462, 3.865, 15.301], [1.134, 0.839, 17.98], [0.344, 9.115, 14.251], [9.662, 5.193, 12.06], [4.633, 2.063, 14.06], [2.983, 9.557, 17.199], [5.501, 5.886, 20.324], [9.757, 7.434, 15.557], [8.101, 1.038, 16.752], [0.456, 3.088, 20.141], [6.091, 6.893, 16.182], [4.759, 10.232, 17.215], [4.908, 6.652, 14.805], [9.225, 5.228, 15.957], [6.978, 1.16, 15.193], [6.452, 4.925, 15.681]]}, "notes_on_the_results": {"known_limit": "Where our DFT code holds a lanthanide's 4f shell in the core, it uses pslibrary's PAW files with an added f projector. That projector was set by agreement with VASP, so a repeat in VASP isn't wholly independent. "}, "run_times": ["melt and quench of 2 cells with the learned potential PET-MAD, 64 runs (170 atoms): 2,576 to 5,684 s each on 4 vCPUs (AMD EPYC, Intel Xeon).", "r²SCAN relaxation in our DFT code, 128 runs (170 atoms): 158 to 1,750 s each on 16 vCPUs (AMD EPYC, Intel Xeon).", "HSE06 single point in our DFT code, 4 runs (170 atoms): 580 to 999 s each on 16 vCPUs (AMD EPYC, Intel Xeon)."]}